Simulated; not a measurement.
{"step": "SiH3N(CH3)2* → N(CH3)2* + SiH3*", "covered_by": "Co*, 24 in the cell, or 20.5 a nm²", "face": "CoSi(100)", "about": "Part of a network of reactions for the thermal atomic layer deposition of CoSi on itself. The slab was cut from the crystal at rev-vdW-DF2's lattice (a = 4.419 Å), and is 7.5 Å thick, with its lowest 50% of atoms held and Co and Si outermost. In rev-vdW-DF2 it had the lowest surface energy, by only 1 to 3%, of 29 endings of 6 low-index faces that aren't polar, each in its smallest cell, at chemical potentials midway between those of the film's equilibria with its two neighbouring solids. In rev-vdW-DF2's tests of this slab with Cl, CO and an adatom, a finer k-mesh than the energies' moved an energy of adsorption by up to 0.008 eV (0.5%), a wider cell (where the site was the same) by 0.005 eV (0.3%), and more held layers by 0.01 eV (0.7%), where the percentages are of those energies' mean size. The clean slab has no moment in rev-vdW-DF2, but r²SCAN+rVV10 has a magnetic state that is 20 meV an atom lower, which isn't used.", "method": "Plane-wave PAW DFT in our DFT code. rev-vdW-DF2 made the structures and vibrations, from starts that learned potentials proposed, and r²SCAN+rVV10, optB88-vdW and RPBE are single points on those structures. optB88-vdW is close kin to rev-vdW-DF2, so their agreement shows little. RPBE has no dispersion, so it binds large fragments too weakly, to the slab and to each other. A star marks what is adsorbed. Energies are electronic, with no zero-point energy unless they say so. PET-MAD ran with D3 dispersion. The slab is Co48Si48, with its lowest 48 atoms held, in a cell of 1.17 nm² by 27.5 Å, with a dipole correction. Its k-mesh is 2×2 shifted for structures and 3×3 for energies, which are extrapolated from a Gaussian smearing of 0.2 eV. Each energy had a search for lower electronic states. rev-vdW-DF2's also tested for a magnet, and the other methods have spin only where it found one. In a bond or a structure the slab's atoms are marked (s) and the layer's (l), and z is from the slab's highest atom under the layer alone. Atoms count as bonded within 1.22 times the sum of their covalent radii plus 0.1 Å, and hollows of different stacking aren't told apart. Wavenumbers are with the slab held still, so by the reduced mass the stretch of a bond to one of its atoms is too low, by up to about half where that atom is much the lighter. The layer is held still too, so the stretch of a heavy atom's bond to one of its light atoms can be several times too low. The layer serves as the surface. Its atoms stay near their places in the lowest arrangement found in which all touch the slab, and none of the slab's moves by over about 1.8 Å. Each energy is taken against that layer alone. Whatever the equation names is added to the whole layer. Whether such a layer would form, or last at a process's temperature, isn't tested here. Each reactant and product is at its lowest found, in a cell of its own with the whole layer.", "the_layer_alone_in_rev-vdW-DF2": {"copies_by_their_bonds": {"Co to 1 Co and 1 Si": 12, "Co to 2 Co and 3 Si": 6, "Co to 3 Co and 2 Si": 6}, "contacts_of_bonding_length_between_copies": {"Co–Co": 72}}, "search": "The learned potential PET-MAD began 36 scans and 80 guesses with the bonds half made, and refined the lowest. DFT tried 2 of its lowest paths, and a lower one may exist. Moves between sites are taken to be faster than the step.", "known_errors": ["Against 15 barriers of small molecules on Ru, Rh, Ir and NiAl, derived from measurements (three are those of functionals that match molecular beams, one of them RPBE), the mean absolute error was 0.41 eV (46% of the mean size) in rev-vdW-DF2, 0.50 (55%) in r²SCAN+rVV10, 0.35 (39%) in optB88-vdW and 0.16 (18%) in RPBE. On average rev-vdW-DF2 put the 7 from the gas 0.56 eV (77%) too low, the 5 splittings on the surface 0.29 eV (31%) too low and the 3 recombinations 0.28 eV (22%) too high. In rev-vdW-DF2, 29 differences between them of over 0.2 eV (0.87 on average) were 58% off, and 86% had the right sign. So rev-vdW-DF2 missed our pass mark (0.2 eV and 25%, with differences under 50% off and 85% right in sign). RPBE met it. Trends between faces are barely tested. No measured case had a halogen, a precursor or a large ligand, or was on Mo or a silicide.", "That check is of clean faces. Among spectators only two values were checked, water's binding among O on Ru and CO's barrier to burning among O on Rh (with 0.44 of a layer, against the measured 0.5), and the mean absolute error was 0.18 eV (20% of the mean size) in rev-vdW-DF2, 0.33 (37%) in r²SCAN+rVV10, 0.18 (21%) in optB88-vdW and 0.27 (30%) in RPBE. These are too few for a pass.", "A lower arrangement may exist. A fragment that is no step's reactant has seldom had such a start.", "Of 161 random states and tops on covered faces, a search twice as long from another seed found one lower by over 0.1 eV for 29 (18%), by 1.12 eV at most, and only a higher one for 25. It found one for 1 of the 2 that had none.", "In 14 random cases with no spin in the narrower cells, VASP's r²SCAN+rVV10 gave the saddles' heights over their two ends within 0.008 eV of this program's on average (1.0% of their mean size), and 0.04 eV at worst."], "outcome": "On the lowest proposed path DFT couldn't converge this step's saddle, so the barrier is only an estimate, which may be too high or too low. The top is no stationary point: DFT relaxed it with its reacting coordinates held where PET-MAD's path was highest, and with springs on any other bond within the adsorbate that was about to part. Its distances from the slab were held too, as a first relaxation slid away from that point or was otherwise unsound. ", "top_above_the_free_molecule_eV": {"clean": {"r²SCAN+rVV10": -1.23, "optB88-vdW": -0.94, "RPBE": 0.24}}, "in_rev-vdW-DF2": {"apart": {"SiH3*": "Si to 5 Co; H to 1 Co (×2)"}, "at_the_top": {"bonds_to_the_slab_Å": {"H4–Co(l)": [1.81], "Si10–Co(l)": [2.17, 2.2], "H11–Co(l)": [1.53], "H12–Co(l)": [1.58]}, "own_bonds_Å": {"C1–H4": 1.17, "C1–N5": 1.42, "N5–C6": 1.46, "N5–Si10": 1.79, "Si10–H11": 1.77, "Si10–H12": 1.77, "Si10–H13": 1.5}, "bader_charge_e": 0.09, "bader_charges_e": {"C1": 0.35, "N5": -1.37, "C6": 0.33, "Si10": 2.13}, "work_function_eV": {"the_layer_alone": 5.01, "with_it": 4.46}, "moment_of_the_cell_μB": {"the_layer_alone": 41.32, "with_it": 39.22}, "wavenumbers_cm-1": "26i 62 82 126 163 171 252 275 333 363 398 437 455 593 633 731 829 861 948 999 1070 1088 1175 1250 1298 1382 1403 1421 1444 1476 1611 1754 2114 2196 2831 2896 2926 3006 3011"}}, "notes": ["SiH3N(CH3)2* has no energy on this layer, as no state was found in which both stay whole."], "doubts": ["Some of these results are doubtful; see the notes after them."], "notes_on_the_results": {"doubts": ["SiH3* has a moment, but r²SCAN+rVV10 would make the whole slab a magnet. So that method ran without spin, and its energy includes rev-vdW-DF2's change with spin, of -4.45 eV.", "In rev-vdW-DF2 1 of 5 starts of SiH3* didn't stay as they were. The lowest of those became SiH2* + H*, 0.34 eV below the given state, which may be short-lived.", "The top has a moment, but r²SCAN+rVV10 would make the whole slab a magnet. So that method ran without spin, and its energy includes rev-vdW-DF2's change with spin, of -4.30 eV.", "The layer alone has a moment, but r²SCAN+rVV10 would make the whole slab a magnet. So that method ran without spin, and its energy includes rev-vdW-DF2's change with spin, of -4.89 eV."]}, "run_times": ["a search for a fragment's layers with the learned potential PET-MAD (124 atoms): 4,373 s on 16 vCPUs (AMD EPYC).", "anneals by molecular dynamics, and relaxations with a learned potential, and not DFT (120 atoms): 119 s on one shared H100.", "relaxations with a learned potential, and not DFT (120 atoms): 2 s on one shared H100.", "rev-vdW-DF2 relaxation of a slab in our DFT code, 4 runs (120 atoms): 285 to 376 s each on 16 vCPUs (AMD EPYC).", "rev-vdW-DF2 single point on a slab in our DFT code, with a search for lower electronic states, 3 runs (120 to 133 atoms): 245 to 279 s each on 32 vCPUs (AMD EPYC).", "a search for a fragment's poses with the learned potential PET-MAD (133 atoms): 5,667 s on 16 vCPUs (Intel Xeon).", "a search for a step's saddles with the learned potential PET-MAD (133 atoms): 13,943 s on 16 vCPUs (Intel Xeon).", "rev-vdW-DF2 search for a saddle and its ends in our DFT code, with the learned potential PET-MAD choosing the steps (133 atoms): 5,405 s on 16 vCPUs (AMD EPYC).", "r²SCAN+rVV10 single point on a slab in our DFT code, with a search for lower electronic states, 2 runs (120 to 133 atoms): 289 to 572 s each on 16 vCPUs (AMD EPYC, Intel Xeon).", "rev-vdW-DF2 single point on a slab in our DFT code, with a search for lower electronic states, 3 runs (120 to 133 atoms): 103 to 682 s each on 16 vCPUs (AMD EPYC, Intel Xeon).", "optB88-vdW single point on a slab in our DFT code, with a search for lower electronic states, 2 runs (120 to 133 atoms): 281 to 305 s each on 32 vCPUs (AMD EPYC).", "RPBE single point on a slab in our DFT code, with a search for lower electronic states, 2 runs (120 to 133 atoms): 314 to 758 s each on 32 vCPUs (AMD EPYC).", "rev-vdW-DF2 relaxation of a held top in our DFT code, with the learned potential PET-MAD choosing the steps (133 atoms): 644 s on 16 vCPUs (AMD EPYC).", "rev-vdW-DF2 force constants of an adsorbate by finite differences in our DFT code, 3 runs (133 atoms): 960 to 2,353 s each on 16 vCPUs (AMD EPYC, Intel Xeon)."]}